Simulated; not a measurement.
{"formula": "Ca10(AsO4)6(CO3)", "space_group": "P1", "property": "spin–orbit splittings at the band edges", "method": {"name": "r²SCAN with spin–orbit coupling", "program": "dft", "known_error": "In our tests on 11 semiconductors with no atom heavier than tellurium, r²SCAN's split-off energies were typically 5% under the measured ones (in Carrier and Wei, arXiv:cond-mat/0403409), while its gaps are usually too narrow, and its spin splittings have had only one test against measurement (Sakano et al., arXiv:1205.3005)."}, "notes": ["The bands, and so the gap, were made self-consistent with spin–orbit coupling, with no atom moved.", "Coordinates of k are in the reciprocal axes of the conventional cell.", "The remaining notes are on the crystal's structure and ground state.", "The gap in r²SCAN is typically 20 to 30% too narrow, by our tests."], "structure": {"cell": {"a": 6.97, "b": 9.68, "c": 9.926, "alpha": 60.51, "beta": 88.68, "gamma": 88.43}, "sites": [["Ca", "1a", 0, 0, 0], ["Ca", "1a", -0.0003, 0.4894, 0.2498], ["Ca", "1a", 0.0011, 0.7183, 0.532], ["Ca", "1a", 0.2585, 0.3947, 0.9103], ["Ca", "1a", 0.2643, 0.0727, 0.6054], ["Ca", "1a", 0.5141, 0.9684, 0.2826], ["Ca", "1a", 0.5137, 0.4652, 0.5316], ["Ca", "1a", 0.5168, 0.7456, -0.0017], ["Ca", "1a", 0.7516, 0.0711, 0.5717], ["Ca", "1a", 0.7679, 0.4016, 0.9448], ["C", "1a", 0.2619, 0.735, 0.2555], ["As", "1a", 0.0008, 0.3273, 0.6361], ["As", "1a", 0.013, 0.0964, 0.2895], ["As", "1a", 0.0181, 0.7498, 0.8653], ["As", "1a", 0.4993, 0.3643, 0.2288], ["As", "1a", 0.5108, 0.129, 0.8862], ["As", "1a", 0.5073, 0.7086, 0.6595], ["O", "1a", 0.0331, 0.203, 0.3826], ["O", "1a", 0.0279, 0.55, 0.9459], ["O", "1a", 0.1038, 0.6741, 0.3283], ["O", "1a", 0.1914, 0.9601, 0.3456], ["O", "1a", 0.2224, 0.3405, 0.5601], ["O", "1a", 0.2347, 0.8304, 0.8416], ["O", "1a", 0.2602, 0.8284, 0.1101], ["O", "1a", 0.281, 0.1441, 0.9319], ["O", "1a", 0.303, 0.6203, 0.6541], ["O", "1a", 0.3226, 0.5023, 0.1729], ["O", "1a", 0.4245, 0.7048, 0.3247], ["O", "1a", 0.4912, 0.9085, 0.568], ["O", "1a", 0.4823, 0.2591, 0.1334], ["O", "1a", 0.5083, 0.246, 0.422], ["O", "1a", 0.5294, 0.049, 0.7682], ["O", "1a", 0.561, 0.6209, 0.8501], ["O", "1a", 0.5793, 0.3214, 0.7991], ["O", "1a", 0.6505, 0.0174, 0.042], ["O", "1a", 0.6756, 0.6589, 0.5651], ["O", "1a", 0.7033, 0.4688, 0.1602], ["O", "1a", 0.8121, 0.9896, 0.3634], ["O", "1a", 0.8361, 0.4062, 0.4932], ["O", "1a", 0.8745, 0.7841, 0.9865], ["O", "1a", 0.93, 0.8371, 0.6832], ["O", "1a", 0.9607, 0.128, 0.7325], ["O", "1a", 0.998, 0.2071, 0.0952], ["O", "1a", 0.9901, 0.4143, 0.7476]], "relaxed_in": "r²SCAN", "starting_structure": "a guess, made by putting other elements into another crystal's structure, and relaxing or resizing it with learned potentials"}, "values": {"r²SCAN_gap_without_the_coupling_eV": 4.43, "r²SCAN_gap_with_the_coupling_eV": 4.43, "valence_top_at": "zone-boundary point k = (0, 0.5, 0.5)", "conduction_bottom_at": "Γ", "valence_spin_splitting_meV": 0, "valence_spin_splitting_coefficient_α_eV_Å": "under 0.05", "conduction_spin_splitting_meV": 0, "conduction_spin_splitting_coefficient_α_eV_Å": "under 0.05"}, "ground_state": {"method": "r²SCAN", "program": "dft", "energy_above_hull_meV_per_atom": 0, "magnetic_order": "none"}, "notes_on_the_results": {"notes": ["Without the coupling, neither edge is a threefold level that lies clear of the other bands, so no split-off energy is given.", "Spins at the valence edge: the band's two branches lie within 1 meV of each other. Near the zone-boundary point k = (0, 0.5, 0.5) they have no splitting that is linear in k, or one with a coefficient under 0.05 eV Å.", "Spins at the conduction edge: the band's two branches lie within 1 meV of each other. Near Γ they have no splitting that is linear in k, or one with a coefficient under 0.05 eV Å."]}, "run_times": {"this_property": ["r²SCAN+SOC single point with band energies (44 atoms, 24 k-points, with a search for the band edges over many further k-points): 5.5 min on 16 vCPUs (AMD EPYC)."]}}